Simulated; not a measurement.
{"formula": "BiInO3", "space_group": "R3c", "property": "quasiparticle band gap", "method": {"name": "G₀W₀ from r²SCAN, without phonons or spin–orbit coupling, but for the values that name the coupling", "program": "dft", "known_error": "In our tests on nine simple compounds of Tl, Pb or Bi, G₀W₀ from r²SCAN was 0.3 eV too wide on average with spin–orbit coupling."}, "notes": ["For the gap with spin–orbit coupling, each band edge is moved as the coupling moves it in r²SCAN.", "Excitons absorb light below this gap: by some tens of meV in a covalent semiconductor, by up to several tenths of an eV in an oxide, and by 1 to 4 eV where molecular ions or separate groups, such as NO₂⁻ or VO₄³⁻, hold them.", "The DFT code gives the quasiparticle levels, and our own scripts extrapolate them in plane waves and k-points and interpolate them onto a denser mesh of k-points.", "Coordinates of k are in the reciprocal axes of the conventional cell."], "structure": {"cell": {"a": 5.862, "c": 14.612}, "sites": [["Bi", "6a", 0, 0, 0], ["In", "6a", 0, 0, 0.2165], ["O", "18b", 0.0931, 0.3679, 0.2753]], "relaxed_in": "r²SCAN", "starting_structure": "a calculated one from the Alexandria database"}, "values": {"band_gap_eV": 4.5, "gap_type": "indirect", "valence_top_at": "near k = (0.11, 0.13, 1.4)", "conduction_bottom_at": "zone-boundary point k = (0, 0.5, 1)", "least_direct_gap_eV": 4.74, "least_direct_gap_at": "zone-boundary point k = (0, 0.5, 1)", "numerical_error_eV": 0.09, "quasiparticle_weight_at_valence_top": 0.76, "quasiparticle_weight_at_conduction_bottom": 0.81, "gap_between_the_same_states_in_r²SCAN_eV": 3.54, "gap_between_the_same_states_with_bare_exchange_eV": 10.9, "band_gap_with_spin_orbit_eV": 4.07, "conduction_bottom_with_spin_orbit_at": "near k = (0.15, 0.42, 0.98)", "least_direct_gap_with_spin_orbit_eV": 4.3}, "ground_state": {"method": "r²SCAN", "program": "dft", "energy_above_hull_meV_per_atom": 31, "band_gap_eV": 3.54, "band_gap_with_spin_orbit_eV": 3.11, "magnetic_order": "none"}, "notes_on_the_results": {"notes": ["On 50 k-points, with the screening and the empty bands cut off at 100 eV, G₀W₀'s gap is an unconverged 4.19 eV. Extrapolating the mesh, from 16 and 50 points, changes that by 0.00 eV. Extrapolating the basis, by runs with harder PAW files and cutoffs of up to 260 eV on a coarser mesh, and by a remainder that is fitted to higher cutoffs in small cells, changes it by +0.31 eV. An edge lies between the mesh's points, where the correction is interpolated. The numerical error is about ±0.09 eV, mostly from the basis."]}, "run_times": {"this_property": ["G₀W₀@r²SCAN quasiparticle energies with their ground state, 6 runs (10 atoms): from 5 s (4 k-points, 375 bands, 100 eV screening cutoff) to 31 s (50 k-points, 375 bands, 100 eV screening cutoff) on 4 vCPUs (AMD EPYC), summing to 95 s.", "r²SCAN single point with band energies, 2 runs (10 atoms, 4×4×4 k-mesh): 7 s (bands at 10 k-points) and 7 s (bands at 3 k-points) on 4 vCPUs (AMD EPYC).", "r²SCAN+SOC single point with band energies (10 atoms, 4×4×4 k-mesh, with a search for the band edges over many further k-points): 8 s on 16 vCPUs (AMD EPYC).", "Together these used 9.4 vCPU-minutes."]}}